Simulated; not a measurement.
{"formula": "TlAg2PdBr8", "space_group": "P2/m", "property": "magnetic ground state among collinear orders", "method": {"name": "r²SCAN+rVV10", "program": "dft", "known_error": "On oxides and halides that come out as metals without a U in our tests, it told rightly whether a magnet has a net moment or is an antiferromagnet in 25 of 44, and gave moments to 32 of 38 that have no magnetic order. Its competing phases and elements may have used any of our builds. Put on one zero, their energies agreed within 0.13 meV per atom in nine of ten, but about one magnetic run in fifty ended in another state."}, "notes": ["The moments are spins alone, and a site's is that within a sphere whose radius is about 0.4 of its atom's shortest bond.", "A label such as Br3 counts that element's sites, in the structure's order.", "The values with spin–orbit coupling rest on a further run, with no atom moved and the spins started along c. All the others leave it out.", "The polarisation is averaged over about 0.1 eV.", "Without a U, r²SCAN+rVV10 can turn an insulating oxide or halide with moments into a metal.", "r²SCAN+rVV10 can give a metal moments that are too large, or that the real one lacks, and can choose the wrong order."], "caution": "Some of these results are doubtful; see the notes after them.", "structure": {"cell": {"a": 6.243, "b": 8.084, "c": 6.532, "beta": 92.13}, "sites": [["Tl", "1a", 0, 0, 0], ["Ag", "2l", 0.5, 0.263, 0.5], ["Pd", "1b", 0, 0.5, 0], ["Br", "2m", 0.2645, 0, 0.3405], ["Br", "2n", 0.2472, 0.5, 0.3169], ["Br", "4o", 0.2307, 0.2688, 0.8387]], "relaxed_in": "r²SCAN+rVV10", "starting_structure": "a calculated one from the Alexandria database"}, "values": {"magnetic_order": "ferromagnetic", "kind_of_order_is_decided_in_this_method": false, "net_moment_μB_per_formula_unit": 0.99, "magnetisation_T": 0.035, "site_moments_μB": {"Pd": 0.57, "Br3": 0.07}, "spin_polarisation_at_fermi_level_percent": 88, "with_spin_orbit": {"sizes_of_spin_moments_μB": {"Pd": 0.55}, "net_spin_moment_μB_per_formula_unit": 0.96}, "without_it_on_the_same_k_points": {"sizes_of_spin_moments_μB": {"Pd": 0.55}, "net_spin_moment_μB_per_formula_unit": 0.95}, "list_of_orders": [{"order": "spins opposed in all of the Pd–Pd pairs at 6.24 Å, all at 6.53 Å and none at 8.08 Å", "energy_meV_per_magnetic_atom": -3.6}, {"order": "spins opposed in all of the Pd–Pd pairs at 6.24 Å, all at 6.53 Å and all at 8.08 Å", "energy_meV_per_magnetic_atom": -3.0}, {"order": "parallel spins", "energy_meV_per_magnetic_atom": 0}, {"order": "spins opposed in none of the Pd–Pd pairs at 6.24 Å, none at 6.53 Å and all at 8.08 Å", "energy_meV_per_magnetic_atom": 1.4}]}, "ground_state": {"method": "r²SCAN+rVV10", "program": "dft", "energy_above_hull_meV_per_atom": 38}, "notes_on_the_results": {"notes": ["By their coarse meshes of k-points, the list's energies can be several meV off.", "The crystal's strongest bonds, judged by their lengths, formed layers before its relaxation, and now form a three-dimensional network.", "The magnetic order is undecided, since the lowest states are too close to rank with confidence. One of them has opposed spins and no net moment, and the values are for another.", "This is the lowest state found from 19 collinear starts. The list's distances and energies, per Pd, are from rougher runs with fewer k-points, on the structure relaxed from parallel spins. With the two compared states relaxed and with the full k-points, the best other state lies 2.3 meV per Pd higher. The list leaves out further states, from +11.9 up.", "The minority spin has a gap of 0.11 eV, with the Fermi level within 0.05 eV of its upper edge."]}}